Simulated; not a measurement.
{"formula": "CaRuIrP2", "space_group": "I-4m2", "property": "relaxed structure and formation energy", "method": {"name": "r²SCAN", "program": "our DFT code", "known_error": "On compounds other than oxides and halides in our tests, it missed measured formation enthalpies by 0.06 eV per atom and volumes by 1.6% on average. Its competing phases and elements may have used any of our builds. Put on one zero, their energies agreed within 0.13 meV per atom in nine of ten, but about one magnetic run in fifty ended in another state."}, "notes": ["A learned potential took the relaxation's first steps, and DFT finished it. No distortion of lower symmetry was looked for, except any that an order of spins or orbitals brings, so the crystal may be unstable against one.", "The values with spin–orbit coupling rest on a further run, with no atom moved. All the others leave it out. In our tests on six compounds, our DFT code and VASP differed by 0.01 eV per atom on average in the coupling's effect on the formation energy.", "The hull is built from a list of measured and predicted phases of these elements, in the same method. Most of those were relaxed by a learned potential and then loosely by DFT, which in a few left the potential's cell as it was.", "In our tests the cohesive energies of 22 transition metals missed by 0.4 eV per atom on average, and a compound carries its elements' errors in proportion.", "The states at the Fermi level are averaged over about 0.1 eV.", "Our list of phases has no other structure of this formula, so none was compared."], "values": {"formation_energy_eV_per_atom": -0.974, "energy_above_hull_meV_per_atom": 53, "cohesive_energy_eV_per_atom": 5.43, "band_gap_eV": 0.0, "states_at_fermi_level_per_eV_per_atom": 0.28, "unenhanced_sommerfeld_coefficient_mJ_per_K2_per_mol_of_atoms": 0.67, "density_g_per_cm3": 8.25, "volume_Å3_per_atom": 15.9, "magnetic_order": "none", "formation_energy_with_spin_orbit_eV_per_atom": -0.963, "band_gap_with_spin_orbit_eV": 0.0, "states_at_fermi_level_with_spin_orbit_per_eV_per_atom": 0.29, "dimensions_of_bonding": 3, "is_polar": false, "nearest_neighbours_Å": {"Ir–P": 2.35, "Ru–P": 2.35, "Ca–P": 3.1}, "neighbours": {"Ca": "8 P at 3.10 Å [2 more P at 3.68 Å]", "Ru": "4 P at 2.35 Å and 4 Ir at 2.84 Å [RuP₄ tetrahedron, angles 106 to 117°]", "Ir": "4 P at 2.35 Å and 4 Ru at 2.84 Å [IrP₄ tetrahedron, angles 106 to 117°]", "P": "2 Ru at 2.35 Å, 2 Ir at 2.35 Å, 1 P at 2.47 Å and 4 Ca at 3.10 Å"}, "shortest_distances_of_other_pairs_Å": {"Ca–Ru": 3.18, "Ca–Ir": 3.18}, "lowest_mixture_of_other_formulas": [{"formula": "CaIr2P2", "space_group": "P3_221", "share_of_atoms": 0.5, "formation_energy_eV_per_atom": -1.026, "structure_is_from": "the Materials Project"}, {"formula": "CaRu2P2", "space_group": "I4/mmm", "share_of_atoms": 0.5, "formation_energy_eV_per_atom": -1.028, "structure_is_from": "the Materials Project"}], "energy_above_that_mixture_meV_per_atom": 53}, "structure": {"cell": {"a": 4.021, "c": 9.838}, "sites": [["Ca", "2a", 0, 0, 0], ["Ru", "2c", 0, 0.5, 0.25], ["Ir", "2d", 0, 0.5, 0.75], ["P", "4e", 0, 0, 0.3744]], "relaxed_in": "r²SCAN", "before_relaxation": {"source": "a calculated one from the Alexandria database", "space_group": "I-4m2", "cell": {"a": 4.051, "c": 9.868}, "sites": [["Ca", "2a", 0, 0, 0], ["Ru", "2c", 0, 0.5, 0.25], ["Ir", "2d", 0, 0.5, 0.75], ["P", "4e", 0, 0, 0.3753]]}}, "notes_on_the_results": {"notes": ["Through its 8 P, Ca shares faces with 4 Ca, edges with 4 Ca, 4 Ru and 4 Ir, and corners with 8 Ru and 8 Ir. Through its 4 P, Ru shares edges with 4 Ca and 4 Ir, and corners with 8 Ca and 4 Ru (Ru–P–Ru 117°). Through its 4 P, Ir shares edges with 4 Ca and 4 Ru, and corners with 8 Ca and 4 Ir (Ir–P–Ir 117°).", "The formation energy is relative to fcc Ca, hcp Ru, fcc Ir and black P (measured enthalpies usually start from red P or else from white P, which lies higher).", "No lower state came from starting with parallel or opposed spins."]}, "run_times": {"relaxation_and_ground_state": ["The learned potential PET-MAD, first guess at the structure, which DFT may not use (5 atoms): 10 s on 4 vCPUs (AMD EPYC).", "Our DFT code, r²SCAN single point, 11 runs: from 4 s (5 atoms, 392 k-points, light settings) to 44 s (10 atoms, 216 k-points, spin-polarised, light settings) on 4 vCPUs (Intel Xeon), summing to 2.2 min.", "Our DFT code, r²SCAN single point (10 atoms, 256 k-points, spin-polarised, light settings): 14 s on 16 vCPUs (Intel Xeon).", "Our DFT code, r²SCAN relaxation (5 atoms, 512 k-points, 6 steps): 19 s on 4 vCPUs (Intel Xeon).", "Our DFT code, r²SCAN single point with band energies (5 atoms, 576 k-points, bands at 284 k-points): 31 s on 4 vCPUs (Intel Xeon).", "Our DFT code, r²SCAN single point with density of states (5 atoms, 243 k-points, 1,944-point k-mesh for the density of states): 19 s on 4 vCPUs (Intel Xeon).", "Our DFT code, r²SCAN+SOC single point with density of states (5 atoms, 243 k-points, 1,944-point k-mesh for the density of states): 10 s on 16 vCPUs (AMD EPYC).", "Together these used 20 vCPU-minutes."]}}